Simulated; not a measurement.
{"formula": "Sc4CSe3", "space_group": "I4/mmm", "property": "orbital make-up of the electronic states", "method": {"name": "r²SCAN, with Löwdin's projections of the states", "program": "our DFT code", "known_error": "In our tests on 61 crystals, our DFT code and VASP agreed within 0.05 eV on a centre and 1 point on a share nine times in ten, but another choice of orbitals often changes a share by 10 to 60% of itself, and typically moves a centre by 0.1 eV, or by 0.3 for an early metal's d and 0.7 for a metal's p."}, "notes": ["Our DFT code projects the states on free atoms' orbitals, made orthogonal by Löwdin's method, and our own script averages over energy, so counts and shares are approximate.", "A shell's centre is the mean energy of the middle 80% of its filled states, over all its element's atoms, and its marks are the means around their 10% and 90% points. Its count includes its share of the bonds, so a formally empty shell has one too.", "Energies are from the Fermi level, and states are counted down to −17 eV. A shell may have gaps between its marks, so its centre is a mean and needn't be a level. Weight in a distant band can pull a mark far out, and the centre too.", "Densities of states are of both spins, and are converged to about 5%, except beside narrow peaks and in dips. Those at the Fermi level are averaged over about 0.1 eV, so beside a steep edge they take in its tail.", "The rest of the states lies in shells that aren't named, such as most elements' outer s, or in no orbital, as between the atoms. Most metals' empty p shells aren't projected on, so their neighbours' counts and shares take in part of that weight.", "The d shell of Sc is wide enough to take in part of the neighbours' states, so its weight in the filled states and at the Fermi level can be too high.", "These states are calculated without spin–orbit coupling, which would split Se 4p."], "caution": "The crystal's structure or ground state is in some doubt; see the notes after the results.", "values": {"filled_shells": {"Sc 3d": {"electrons_per_atom": 1.9, "centre_eV": -3.31, "lower_mark_eV": null, "upper_mark_eV": -0.3}, "C 2p": {"electrons_per_atom": 3.5, "centre_eV": -2.43, "lower_mark_eV": -3.5, "upper_mark_eV": -2.0}, "Se 4p": {"electrons_per_atom": 4.8, "centre_eV": -5.05, "lower_mark_eV": -6.4, "upper_mark_eV": -3.6}}, "states_at_the_fermi_level_per_eV_per_atom": 0.46, "mean_states_per_eV_per_atom_in_ranges_from_the_fermi_level": {"−1.5 to 0 eV": 0.17, "−0.3 to 0 eV": 0.4, "0 to 0.3 eV": 0.48, "0 to 1.5 eV": 0.81}, "shares_at_the_fermi_level_percent": {"Sc 3d": 89, "Se 4p": 4, "C 2p": 2, "the rest": 5}, "states_at_the_fermi_level_per_eV_per_atom_of_its_element": {"Sc 3d": 0.83, "C 2p": 0.069, "Se 4p": 0.044}}, "structure": {"cell": {"a": 5.283, "c": 10.77}, "sites": [["Sc", "4c", 0, 0.5, 0], ["Sc", "4e", 0, 0, 0.2028], ["C", "2a", 0, 0, 0], ["Se", "2b", 0, 0, 0.5], ["Se", "4d", 0, 0.5, 0.25]], "relaxed_in": "r²SCAN", "starting_structure": "a guess, made by putting other elements into a structure that a learned potential had relaxed, and scaling its cell"}, "ground_state": {"method": "r²SCAN", "program": "our DFT code", "energy_above_hull_meV_per_atom": 113, "magnetic_order": "none"}, "notes_on_the_results": {"notes": ["Part of Sc 3d lies far down, among the s bands, which pull its lower mark down to −8.9 eV, so that isn't given as a value.", "Within 1.5 eV of the Fermi level the density of states, per eV and atom and averaged over about 0.1 eV, is highest (1.40) at +1.35 eV. Unaveraged, it is under 0.002, as in a gap or a very light band, from about −1.53 to −1.33 eV.", "The remaining notes are on the crystal's structure and ground state.", "Another structure of this formula, one from Alexandria in space group Cmmm, lies 94 meV per atom below the crystal."]}, "run_times": {"this_property": ["Our DFT code, r²SCAN single point with density of states (8 atoms, 8×8×8 k-mesh, 14×14×14 k-mesh for the density of states): 7 s on 16 vCPUs (AMD EPYC)."]}}